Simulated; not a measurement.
{"formula": "K2Te3", "space_group": "Pnma", "property": "point defect", "of": {"defect": "Sb on Te's site", "site": ["Te", "4c", 0.3767, 0.25, 0.1882]}, "method": {"name": "DD-RSH-CAM supercell at one k-point, with the atoms held where r²SCAN+rVV10 left them after a search in PBEsol, and corrected for its size", "program": "VASP 6.6.1, with our DFT code for the band gap and the permittivities, and pydefect 0.10.1 for the correction", "known_error": "Four deep acceptors' levels were 0.4 to 1.2 eV deeper than measured."}, "notes": ["The exact exchange is cut off at 8.1 Å, the radius of a sphere of the supercell's volume, but the nearest images lie only 10.1 Å apart. A bond's or an ion's electrons spread over an Å or two, so they partly exchange with their own copies, which lowers the valence band, and can put a level in DD-RSH-CAM too high in the gap by perhaps 0.2 eV.", "The remaining notes are on the crystal's structure and ground state.", "Without spin–orbit coupling, a narrow gap in r²SCAN+rVV10 of a compound of Sb, Te, Hg or Tl can be too wide as well as too narrow."], "caution": "Some of these results are doubtful; see the notes after them.", "values": {"stable_charges": null, "transition_levels": null}, "structure": {"cell": {"a": 15.983, "b": 10.077, "c": 4.569}, "sites": [["K", "8d", 0.1232, 0.0296, 0.2199], ["Te", "4c", 0.0169, 0.25, 0.696], ["Te", "4c", 0.2392, 0.25, 0.7915], ["Te", "4c", 0.3767, 0.25, 0.1882]], "relaxed_in": "r²SCAN+rVV10", "starting_structure": "a measured one from the Crystallography Open Database"}, "ground_state": {"method": "r²SCAN+rVV10", "program": "our DFT code", "energy_above_hull_meV_per_atom": 0, "magnetic_order": "none"}, "notes_on_the_results": {"notes": ["Charges from +1 to −1 were calculated, in a supercell of 60 atoms whose images lie 10.1 Å apart. There, at one mean-value k-point, away from Γ, VASP relaxed ten defect structures with PBEsol, and then, with r²SCAN+rVV10, the best at each charge that the defect held. A relaxation stops, often at its first step in the second functional, once it is predicted to gain under 4 meV more in the first or 8 meV in the second, and that gain is counted. One that runs out of steps may have up to 50 meV left. The size correction (after Kumagai and Oba) uses a static permittivity of 5 to 20 by axis. Of three sites it is on the one that is lowest at a charge of −1, by 0.45 and 0.46 eV in PBEsol. Its other charges were started only there, and on another site its levels may differ.", "VASP then ran DD-RSH-CAM on three of the defect's structures and on the perfect cell, with the atoms held. Those are the states that were stable in r²SCAN or might become so, and the hybrid hasn't tested any other charge. The valence-band top is the perfect cell's highest level, moved by r²SCAN's step from its k-point to the true top, and the gap of 1.4 eV is DD-RSH-CAM's by our DFT code. These values leave out spin–orbit coupling, which narrows the ground state's gap by 0.02 eV. DD-RSH-CAM's share of exact exchange falls from 100% at short range to 12% at long range, which is the inverse of the crystal's electronic permittivity, and is half way between at 0.4 Å.", "Its levels in DD-RSH-CAM aren't settled, since the exact exchange reaches too far for a supercell of this shape.", "Counting from the valence-band top, the study from r²SCAN+rVV10's energies, in HSE06's gap of 1.3 eV, has (+1/0) at 0.17 eV; (0/−1) at 0.93 eV. That puts (+1/0) 1.09 eV and (0/−1) 0.33 eV below HSE06's conduction-band bottom. Not all of that study's levels are settled.", "These further numbers aren't settled. By DD-RSH-CAM's own states, at +1, 0 and −1, (+1/0) lies 0.09 eV above the valence-band top, and (0/−1) lies 0.42 eV below the conduction-band bottom.", "The remaining notes are on the crystal's structure and ground state.", "Learned potentials relaxed some other structures of this formula and put them higher, and DFT didn't calculate them, so one may still be lower."]}, "run_times": {"this_property": ["Our DFT code, r²SCAN DFPT permittivity and Born charges with their ground state (20 atoms, 36 k-points, 312-point k-mesh for the density and further k-points of its own for the field's response): 10 min on 16 vCPUs (AMD EPYC).", "Our DFT code, RPA@r²SCAN dielectric matrix at one q-point with its ground state (20 atoms, 2 k-points, 3,070 empty bands, 100 eV screening cutoff): 1.9 min on 16 vCPUs (AMD EPYC).", "Our DFT code, DD-RSH-CAM single point (20 atoms, 20 k-points): 2.5 min on 32 vCPUs (AMD EPYC).", "Our DFT code, DD-RSH-CAM's screened stand-in single point with band energies (20 atoms, 20 k-points, bands at 4 k-points): 4.2 min on 32 vCPUs (AMD EPYC).", "Our DFT code, r²SCAN single point, 2 runs (20 atoms): 26 s (60 k-points) and 32 s (16 k-points) on 4 vCPUs.", "Our DFT code, r²SCAN single point with band energies, 2 runs (20 atoms, 36 k-points): 34 s (bands at 26 k-points) and 93 s (bands at 73 k-points) on 4 vCPUs (Intel Xeon 6975P-C).", "Our DFT code, HSE06 single point with band energies (20 atoms, 20 k-points, bands at 4 k-points): 6.3 min on 32 vCPUs (Intel Xeon).", "Our DFT code, r²SCAN single point with band energies (20 atoms, 32 k-points, bands at 4 k-points): 49 s on 4 vCPUs (Intel Xeon Platinum 8488C).", "Our DFT code, r²SCAN DFPT Γ-point phonons, permittivity and Born charges with their ground state (20 atoms, 36 k-points, 312-point k-mesh for the density and further k-points of its own for the field's response): 23 s on one H100 GPU.", "pydefect, finite-size charge corrections, 12 runs: 2 to 4 s each on 4 vCPUs (AMD EPYC), summing to 33 s.", "Its runs, timed or not, include those on the perfect crystal, and the semilocal search for the defect's structures."]}}